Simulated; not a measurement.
{"formula": "V8Mn2Co", "space_group": "C2/m", "property": "electric field gradients and quadrupole couplings", "method": {"name": "r²SCAN", "program": "dft", "known_error": "In our tests on 74 crystals, none a known magnet or with a U, 83 quadrupole couplings lay typically 10% from the measured ones, but small ones can be far off, and in four salts with nearly degenerate d orbitals Fe's Mössbauer splittings were mostly 1.6 to 3 times too large."}, "notes": ["The gradients are for atoms at rest. Vzz is the tensor's principal value of largest size. A coupling is the size of eQVzz/h, for the isotope's tabulated quadrupole moment Q (Stone, IAEA, INDC(NDS)-0833, 2021). A site's number counts its element's sites in the structure's order.", "The gradients are those of the magnetic state, whose order, uneven filling of the orbitals or slight distortion can give a site a gradient or an asymmetry that the structure's symmetry forbids. Where it makes a site's atoms differ, the largest is given. An NQR line leaves out the hyperfine field of that order, which would split it.", "The remaining notes are on the crystal's structure and ground state.", "r²SCAN puts the magnetic metals Cr, Fe and Co too low in energy beside many of their compounds, so one that has been made can seem unstable, most of all where that element is among its competing phases.", "r²SCAN can give a metal moments that are too large, or that the real one lacks, and can choose the wrong order."], "caution": "Some of these results are doubtful; see the notes after them.", "structure": {"cell": {"a": 12.116, "b": 4.073, "c": 6.378, "beta": 120.57}, "sites": [["V", "4i", 0.0949, 0, 0.4542], ["V", "4i", 0.1807, 0, 0.9169], ["V", "4i", 0.3605, 0, 0.8091], ["V", "4i", 0.4517, 0, 0.2735], ["Mn", "4i", 0.2733, 0, 0.365], ["Co", "2a", 0, 0, 0]], "relaxed_in": "r²SCAN", "starting_structure": "a calculated one from the Alexandria database"}, "values": {"sites": {"V1": {"Vzz_1e21_V_per_m2": -0.49, "asymmetry": 0.62, "Vzz_axis": "along its bonds to Mn and V", "isotope": "51V", "quadrupole_coupling_size_MHz": 0.613, "highest_NQR_line_MHz": 0.126}, "V2": {"Vzz_1e21_V_per_m2": -0.81, "asymmetry": 0.43, "Vzz_axis": "at 49° to its shortest bond (to Mn)", "isotope": "51V", "quadrupole_coupling_size_MHz": 1.02, "highest_NQR_line_MHz": 0.215}, "V3": {"Vzz_1e21_V_per_m2": 0.63, "asymmetry": 0.15, "Vzz_axis": "at 86° to its shortest bond (to Mn)", "isotope": "51V", "quadrupole_coupling_size_MHz": 0.794, "highest_NQR_line_MHz": 0.17}, "V4": {"Vzz_1e21_V_per_m2": -1.52, "asymmetry": 0.11, "Vzz_axis": "at 55° to its shortest bond (to V)", "isotope": "51V", "quadrupole_coupling_size_MHz": 1.91, "highest_NQR_line_MHz": 0.41}, "Mn": {"Vzz_1e21_V_per_m2": 0.77, "asymmetry": 0.83, "isotope": "55Mn", "quadrupole_coupling_size_MHz": 6.14, "highest_NQR_line_MHz": 1.67}, "Co": {"Vzz_1e21_V_per_m2": 1.39, "asymmetry": 0.29, "isotope": "59Co", "quadrupole_coupling_size_MHz": 14.1, "highest_NQR_line_MHz": 2.99}}}, "ground_state": {"method": "r²SCAN", "program": "dft", "energy_above_hull_meV_per_atom": 43, "magnetic_order": "ferromagnetic"}, "notes_on_the_results": {"notes": ["By Löwdin's projections, V2's d orbitals hold 4.04 electrons, and dxy + dx²−y² − (dxz + dyz)/2 − dz² is −0.02, with z along the axis of Vzz; V3's d orbitals hold 3.98 electrons, and dxy + dx²−y² − (dxz + dyz)/2 − dz² is −0.02, with z along the axis of Vzz; V4's d orbitals hold 4.08 electrons, and dxy + dx²−y² − (dxz + dyz)/2 − dz² is 0.00, with z along the axis of Vzz. These counts move charge from anions to cations, so they compare only between sites with like neighbours, and to about 0.03 electron. A positive imbalance makes Vzz more positive, but uneven p orbitals, which aren't counted, often outweigh it.", "At Mn and Co, a coarser mesh of k-points may change the gradient by up to a quarter, or by 0.04 × 10²¹ V/m² where it is small.", "Where the asymmetry is near 1, Vzz's sign and axis say little."]}, "run_times": {"this_property": ["r²SCAN single point with electric field gradients, 2 runs (11 atoms, spin-polarised): 2.5 min (648 k-points) and 3.9 min (1,536 k-points) on 16 vCPUs (AMD EPYC).", "r²SCAN single point (11 atoms, 648 k-points, spin-polarised): 2.2 min on 16 vCPUs (AMD EPYC).", "Together these used 2.3 vCPU-hours."]}}